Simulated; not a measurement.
{"step": "CH2CCH2* + O* → CH2CCH* + OH*", "face": "Ru(0001)", "about": "Part of a network of reactions for the thermal atomic layer deposition of Ru on itself. The slab was cut from the crystal at rev-vdW-DF2's lattice (a = 2.711, c = 4.276 Å), and is 6.4 Å thick, with its lowest 50% of atoms held. In rev-vdW-DF2's tests of this slab with Cl, CO and an adatom, a finer k-mesh than the energies' moved an energy of adsorption by up to 0.01 eV (0.5%), a wider cell (where the site was the same) by 0.01 eV (0.6%), and more held layers by 0.07 eV (3.3%), where the percentages are of those energies' mean size.", "method": "Plane-wave PAW DFT in our DFT code. rev-vdW-DF2 made the structures and vibrations, from starts that learned potentials proposed, and r²SCAN+rVV10, optB88-vdW and RPBE are single points on those structures. optB88-vdW is close kin to rev-vdW-DF2, so their agreement shows little, and RPBE has no dispersion, so it binds large fragments too weakly. A star marks what is adsorbed. Each fragment is alone in its cell on a clean face, where a film that grows is crowded and rough. Energies are electronic, with no zero-point energy unless they say so. The slab is Ru64, with its lowest 32 atoms held, in a cell of 1.02 nm² by 22.5 Å, with a dipole correction. Its k-mesh is 2×2 shifted for structures and 3×3 shifted for energies, which are extrapolated from a Gaussian smearing of 0.2 eV. Each energy had a search for lower electronic states. rev-vdW-DF2's also tested for a magnet, and the other methods have spin only where it found one. Wavenumbers are with the slab held still, so by the reduced mass the stretch of a bond to one of its atoms is too low, by up to about half where that atom is much the lighter. Reactants and products are each at their lowest found, and apart, from runs that aren't among those timed here. Atoms count as bonded within 1.22 times the sum of their covalent radii plus 0.1 Å, and hollows of different stacking aren't told apart.", "search": "The learned potential PET-MAD began 18 scans and 40 guesses with the bonds half made, and refined the lowest, which it also tried at 24 other places. Another learned potential climbed from 32 copies of the lowest tops. DFT tried 3 of the lowest paths, and a lower one may exist. Moves between sites and conformers are taken to be faster than the step. One calculator jumped between all these structures, which is the likely cause of any warning on its trajectory's energy.", "known_errors": ["Against 15 barriers of small molecules on Ru, Rh, Ir and NiAl, derived from measurements (three are those of functionals that match molecular beams, one of them RPBE), the mean absolute error was 0.41 eV (46% of the mean size) in rev-vdW-DF2, 0.50 (55%) in r²SCAN+rVV10, 0.35 (39%) in optB88-vdW and 0.16 (18%) in RPBE. On average rev-vdW-DF2 put the 7 from the gas 0.56 eV (77%) too low, the 5 splittings on the surface 0.29 eV (31%) too low and the 3 recombinations 0.28 eV (22%) too high. In rev-vdW-DF2, 29 differences between them of over 0.2 eV (0.87 on average) were 58% off, and 86% had the right sign. So rev-vdW-DF2 missed our pass mark (0.2 eV and 25%, with differences under 50% off and 85% right in sign). RPBE met it. Trends between faces are barely tested. No measured case had a halogen, a precursor or a large ligand, or was on Mo or a silicide.", "A random 162 steps were searched again on PET-MAD alone, about three times as hard and from another seed. In rev-vdW-DF2 its top was over 0.1 eV lower (about 14% of a typical barrier) in 24, and that much higher in 11. Only 10 of the lower ones were converged saddles that lead to the products, and those were at most 0.5 eV lower.", "As a test of the program alone, VASP made r²SCAN+rVV10 single points on the same structures for 1099 steps of smaller fragments without spin. Its barriers differed from our DFT code's by a mean 0.004 eV (0.6% of their mean size), and by at most 0.03."], "outcome": "The top is a saddle that was converged on DFT's forces, with a negative curvature along its mode. DFT relaxations from its two sides gave the structures before and after it. Those could stop at 0.05 eV/Å, so either may be a shelf and no true minimum.", "top_above_the_reactants_eV": {"rev-vdW-DF2": 1.43, "r²SCAN+rVV10": 1.54, "optB88-vdW": 1.49, "RPBE": 1.44, "range": "0.11 eV, 7% of their mean size (0.11 eV without RPBE)"}, "reaction_energy_eV": {"rev-vdW-DF2": 0.23, "r²SCAN+rVV10": 0.24, "optB88-vdW": 0.32, "RPBE": 0.23, "range": "0.09 eV, 35% of their mean size (0.09 eV without RPBE)", "signs": "agree"}, "rates": {"about": "By transition-state theory, at kT/h over the highest in free energy of the top and the two sides, with no tunnelling, diffusion or count of equivalent paths. Where two fragments meet, a constant is per site, and is to be multiplied by both coverages. The adsorbate's atoms vibrate harmonically on a rigid slab, with imaginary modes and those under 50 cm⁻¹ raised to that, which understates the entropy of what is loosely bound.", "°C": [200, 300, 400], "forward": {"rev-vdW-DF2_zero_point_change_to_the_top_eV": -0.13, "rev-vdW-DF2_prefactor_over_the_top_at_300_°C_per_s": "5.8e+12", "log10_rate_constant_per_s": {"rev-vdW-DF2": [-1.1, 1.4, 3.1], "r²SCAN+rVV10": [-2.3, 0.4, 2.3], "optB88-vdW": [-1.8, 0.8, 2.6], "RPBE": [-1.2, 1.3, 3.0], "range": [1.2, 1.0, 0.8], "range_without_RPBE": [1.2, 1.0, 0.8]}}, "backward": {"rev-vdW-DF2_zero_point_change_to_the_top_eV": -0.1, "rev-vdW-DF2_prefactor_over_the_top_at_300_°C_per_s": "2.4e+12", "log10_rate_constant_per_s": {"rev-vdW-DF2": [0.8, 2.8, 4.2], "r²SCAN+rVV10": [-0.3, 1.9, 3.4], "optB88-vdW": [1.0, 3.0, 4.4], "RPBE": [0.6, 2.6, 4.1], "range": [1.3, 1.1, 1.0], "range_without_RPBE": [1.3, 1.1, 1.0]}}}, "in_rev-vdW-DF2": {"apart": {"CH2CCH2*": "C to 1 Ru (×2); C to 2 Ru", "O*": "O to 3 Ru", "CH2CCH*": "C to 3 Ru (×2); C to 1 Ru", "OH*": "O to 3 Ru"}, "along_the_path": {"before": {"eV_against_the_top_on_the_structures_mesh": -1.36, "parting_C1–H2_Å": 1.1, "forming_H2–O8_Å": 2.96, "bonded": "C to 1 Ru (×2); C to 3 Ru; O to 3 Ru"}, "top": {"eV_against_the_top_on_the_structures_mesh": 0.0, "parting_C1–H2_Å": 1.54, "forming_H2–O8_Å": 1.28, "bonded": "C to 2 Ru (×2); H to 1 Ru; C to 1 Ru; O to 3 Ru"}, "after": {"eV_against_the_top_on_the_structures_mesh": -0.83, "parting_C1–H2_Å": 3.12, "forming_H2–O8_Å": 0.97, "bonded": "C to 2 Ru; C to 3 Ru; C to 1 Ru; O to 3 Ru"}}, "at_the_top": {"bonds_to_the_slab_Å": {"C1–Ru(s)": [2.2, 2.23], "H2–Ru(s)": [1.9], "C4–Ru(s)": [2.02, 2.32], "C5–Ru(s)": [2.23], "O8–Ru(s)": [2.06, 2.12, 2.15]}, "own_bonds_Å": {"C1–H3": 1.1, "C1–C4": 1.42, "C4–C5": 1.45, "C5–H6": 1.1, "C5–H7": 1.1}, "bader_charge_e": -1.21, "bader_charges_e": {"C1": -0.39, "H2": 0.39, "H3": 0.06, "C4": -0.27, "C5": -0.14, "H6": 0.03, "H7": 0.04, "O8": -0.93}, "work_function_eV": {"clean": 5.3, "with_it": 4.92}, "d_band_centre_of_the_bonded_atoms_when_clean_eV": -1.46, "largest_move_of_a_slab_atom_Å": 0.11, "wavenumbers_cm-1": "1581i 160 202 278 283 328 353 431 443 462 574 620 741 891 909 948 1026 1082 1268 1392 1427 2953 2979 3032", "structure_Å": "C1 0.00 0.00 1.81; H2 -1.02 1.16 1.86; H3 0.68 0.21 2.65; C4 -0.71 -1.22 1.65; C5 -0.55 -2.56 2.18; H6 0.33 -2.77 2.80; H7 -1.46 -3.04 2.57; O8 -1.85 2.02 1.43; Ru(s) -0.39 1.30 0.07; Ru(s) 0.92 -0.96 0.02; Ru(s) -1.85 -1.08 -0.01; Ru(s) -0.42 -3.33 0.09; Ru(s) -1.81 3.69 0.07; Ru(s) -3.21 1.31 0.05"}}, "run_times": ["a search for a fragment's poses with the learned potential PET-MAD (71 atoms): 126 s on 16 vCPUs (AMD EPYC).", "a search for a step's saddles with the learned potential PET-MAD (72 atoms): 1,221 s on 16 vCPUs (AMD EPYC).", "rev-vdW-DF2 search for a saddle and its ends in our DFT code, with the learned potential PET-MAD choosing the steps (72 atoms): 725 s on 16 vCPUs (AMD EPYC).", "rev-vdW-DF2 relaxation of a slab in our DFT code (64 atoms): 29 s on 16 vCPUs (AMD EPYC).", "rev-vdW-DF2 single point on a slab in our DFT code, with a search for lower electronic states, 3 runs (64 to 72 atoms): 16 to 310 s each on 16 vCPUs (AMD EPYC).", "r²SCAN+rVV10 single point on a slab in our DFT code, with a search for lower electronic states, 2 runs (64 to 72 atoms): 130 to 158 s each on 16 vCPUs (AMD EPYC).", "optB88-vdW single point on a slab in our DFT code, with a search for lower electronic states, 2 runs (64 to 72 atoms): 32 to 43 s each on 16 vCPUs (AMD EPYC).", "RPBE single point on a slab in our DFT code, with a search for lower electronic states, 2 runs (64 to 72 atoms): 24 to 35 s each on 16 vCPUs (AMD EPYC).", "searches for saddles and their ends with a learned potential, and not DFT (72 atoms): 14 s on one shared H100.", "rev-vdW-DF2 force constants of an adsorbate by finite differences in our DFT code, 2 runs (72 atoms): 289 to 322 s each on 16 vCPUs (AMD EPYC)."]}